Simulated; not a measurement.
{"formula": "BaCdSb", "space_group": "C2/m", "property": "spin–orbit splittings at the band edges", "method": {"name": "r²SCAN with spin–orbit coupling", "program": "dft", "known_error": "In our tests on 11 semiconductors with no atom heavier than tellurium, r²SCAN's split-off energies were typically 5% under the measured ones (in Carrier and Wei, arXiv:cond-mat/0403409), while its gaps are usually too narrow, and its spin splittings have had only one test against measurement (Sakano et al., arXiv:1205.3005)."}, "notes": ["The bands, and so the gap, were made self-consistent with spin–orbit coupling, with no atom moved.", "The crystal has an inversion, which with time reversal keeps every level twofold, so no band's spins are split.", "Coordinates of k are in the reciprocal axes of the conventional cell.", "The remaining notes are on the crystal's structure and ground state.", "Without spin–orbit coupling, a narrow gap in r²SCAN+rVV10 of a compound of Sb, Te, Hg or Tl can be too wide as well as too narrow."], "structure": {"cell": {"a": 11.745, "b": 4.965, "c": 7.377, "beta": 99.63}, "sites": [["Ba", "4i", 0.122, 0, 0.2754], ["Cd", "4i", 0.392, 0, 0.0671], ["Sb", "4i", 0.1756, 0, 0.7615]], "relaxed_in": "r²SCAN+rVV10", "starting_structure": "a calculated one from the Alexandria database"}, "values": {"r²SCAN_gap_without_the_coupling_eV": 0.57, "r²SCAN_gap_with_the_coupling_eV": 0.53, "valence_top_at": "near k = (0.85, 0, −0.03)", "conduction_bottom_at": "zone-boundary point k = (0, 0, 0.5)", "valence_spin_splitting_meV": 0, "valence_spin_splitting_coefficient_α_eV_Å": 0, "conduction_spin_splitting_meV": 0, "conduction_spin_splitting_coefficient_α_eV_Å": 0}, "ground_state": {"method": "r²SCAN+rVV10", "program": "dft", "energy_above_hull_meV_per_atom": 28, "magnetic_order": "none"}, "notes_on_the_results": {"notes": ["Without the coupling, the valence edge at the zone-boundary point k = (1, 0, 0) has three levels within 879 meV. With it, the second pair of levels there lies 607 meV lower than the first, and the third 1.04 eV lower. The closest fit to one threefold level has a split-off energy of 456 meV. That doesn't count as a value, since levels so far apart may be unrelated, and fit by chance.", "Without the coupling, the conduction edge isn't a threefold level that lies clear of the other bands, so it gets no split-off energy."]}, "run_times": {"this_property": ["r²SCAN single point, 2 runs (6 atoms): 10 s (50 k-points) and 20 s (200 k-points) on 4 vCPUs (Intel Xeon).", "r²SCAN single point with band energies (6 atoms, 120 k-points, bands at 165 k-points): 13 s on 16 vCPUs (Intel Xeon).", "r²SCAN single point with band energies, 2 runs (6 atoms, 120 k-points, bands at 26 k-points): 15 to 17 s each on 4 vCPUs (Intel Xeon).", "r²SCAN+SOC single point with band energies (6 atoms, 72 k-points, with a search for the band edges over many further k-points): 20 s on 16 vCPUs (Intel Xeon).", "Together these used 13 vCPU-minutes."]}}